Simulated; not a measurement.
{"formula": "CeNiZn", "space_group": "P-62m", "property": "magnetic ordering temperature, exchange couplings and magnons", "method": {"name": "r²SCAN linear response, with a classical Monte Carlo", "program": "The DFT code and UppASD 6.0.2"}, "notes": ["The spins are turned slightly, with all the electrons free to relax, and the energy is mapped on E = −Σ J e·e over pairs of unit vectors, so a positive J favours parallel spins.", "The response is on a k-mesh of 637 points, with 102 empty bands and a smearing of 0.1 eV.", "The Curie–Weiss temperature is much rougher than an ordering temperature, and can have the wrong sign where couplings compete.", "The remaining notes are on the crystal's structure and ground state.", "r²SCAN leaves the 4f electron of trivalent Ce at the Fermi level, which can make an insulator a metal. A partly filled 4f shell has several states in r²SCAN, and a calculation can end in one that is up to 0.1 eV per atom above the lowest."], "caution": "Some of these results are doubtful; see the notes after them.", "structure": {"cell": {"a": 6.994, "c": 3.826}, "sites": [["Ce", "3f", 0.4177, 0, 0], ["Ni", "1a", 0, 0, 0], ["Ni", "2d", "1/3", "2/3", 0.5], ["Zn", "3g", 0.7676, 0, 0.5]], "relaxed_in": "r²SCAN", "starting_structure": "a calculated one from the Materials Project"}, "values": {"curie_temperature_K": null}, "ground_state": {"method": "r²SCAN", "program": "dft", "energy_above_hull_meV_per_atom": 27, "magnetic_order": "ferromagnetic"}, "notes_on_the_results": {"notes": ["Because of the f moments of Ce, none of the figures below is given as a value.", "In this calculation it is a metal. Its spins are Ce 0.44 μB, with what they induce around them. Spin–orbit coupling is left out, and the functional describes the f moments of Ce badly, so what follows may be far from the truth.", "The chief couplings in meV, each with the first atom's number of such neighbours: Ce–Ce +0.43 (4 at 3.64 Å), +0.38 (2 at 3.83 Å), +0.36 (2 at 5.06 Å), +0.40 (8 at 5.28 Å), +0.74 (2 at 6.99 Å), +0.08 (4 at 6.99 Å), +0.13 (4 at 8.02 Å).", "All of one atom's couplings add up to: Ce +8.21 meV. The model fades them out between 7 and 14 Å, and each sum is of the faded ones, though the chief couplings are given whole.", "In the model this order is stable against every small turn, so no spiral, canting or other order lies lower.", "In a classical Monte Carlo (UppASD) it orders at 27 K, against 32 K in mean field. Moments this small change their size as they turn, which the model leaves out, so the temperatures may be wrong by a factor of two or more. The Curie–Weiss temperature is +32 K.", "Magnons, by UppASD's linear spin-wave theory without anisotropy: their band is 54 meV wide, and the stiffness D of ħω = Dq² is 172 meV Å². That is an exchange stiffness A of 0.56 pJ/m. The higher magnons would be broadened by the electrons' spin flips.", "The remaining notes are on the crystal's structure and ground state.", "DFT often gives a metal weak moments that the real one lacks, so this one's may not be real."]}, "run_times": {"this_property": ["r²SCAN single point (9 atoms, 112 k-points, spin-polarised, light settings): 69 s on 4 vCPUs (AMD EPYC).", "r²SCAN single point with exchange couplings (9 atoms, 637 k-points, spin-polarised): 13 min on 16 vCPUs (AMD EPYC).", "UppASD, classical Heisenberg Monte Carlo temperature scan with the model's ground state and spin waves (3 spins and 318 couplings per cell, supercells of some thousands of spins): 55 s on 16 vCPUs (AMD EPYC).", "Together these used 3.9 vCPU-hours."]}}